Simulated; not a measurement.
{"formula": "Ag2GeTeO6", "space_group": "P-31c", "property": "spin–orbit splittings at the band edges", "method": {"name": "r²SCAN with spin–orbit coupling", "program": "dft", "known_error": "In our tests on 11 semiconductors with no atom heavier than tellurium, r²SCAN's split-off energies were typically 5% under the measured ones (in Carrier and Wei, arXiv:cond-mat/0403409), while its gaps are usually too narrow, and its spin splittings have had only one test against measurement (Sakano et al., arXiv:1205.3005)."}, "notes": ["The bands, and so the gap, were made self-consistent with spin–orbit coupling, with no atom moved.", "The crystal has an inversion, which with time reversal keeps every level twofold, so no band's spins are split.", "The remaining notes are on the crystal's structure and ground state.", "r²SCAN puts Cu's and Ag's filled d levels too high, so such a compound's gap is typically 0.8 to 1.5 eV too narrow, and can close."], "values": {"r²SCAN_gap_without_the_coupling_eV": 0.6, "r²SCAN_gap_with_the_coupling_eV": 0.57, "valence_top_at": "Γ", "conduction_bottom_at": "Γ", "valence_spin_splitting_meV": 0, "valence_spin_splitting_coefficient_α_eV_Å": 0, "conduction_spin_splitting_meV": 0, "conduction_spin_splitting_coefficient_α_eV_Å": 0}, "structure": {"cell": {"a": 5.117, "c": 11.317}, "sites": [["Ag", "4f", "1/3", "2/3", 0.535], ["Ge", "2c", "1/3", "2/3", 0.25], ["Te", "2a", 0, 0, 0.25], ["O", "12i", 0.0539, 0.3393, 0.1545]], "relaxed_in": "r²SCAN", "starting_structure": "a guess, made by putting other elements into another crystal's structure, and relaxing or resizing it with learned potentials"}, "ground_state": {"method": "r²SCAN", "program": "dft", "energy_above_hull_meV_per_atom": 0, "magnetic_order": "none"}, "notes_on_the_results": {"notes": ["Without the coupling, neither edge is a threefold level that lies clear of the other bands, so no split-off energy is given."]}, "run_times": {"this_property": ["r²SCAN+SOC single point with band energies (20 atoms, 75 k-points, with a search for the band edges over many further k-points): 19 s on 16 vCPUs (AMD EPYC)."]}}